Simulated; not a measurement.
{"formula": "Hg4OF6", "space_group": "P6_3mc", "property": "orbital make-up of the electronic states", "method": {"name": "r²SCAN, with Löwdin's projections of the states", "program": "our DFT code", "known_error": "In our tests on 61 crystals, our DFT code and VASP agreed within 0.05 eV on a centre and 1 point on a share nine times in ten, but another choice of orbitals often changes a share by 10 to 60% of itself, and typically moves a centre by 0.1 eV, or by 0.3 for an early metal's d and 0.7 for a metal's p."}, "notes": ["Our DFT code projects the states on free atoms' orbitals, made orthogonal by Löwdin's method, and our own script averages over energy, so counts and shares are approximate.", "A shell's centre is the mean energy of the middle 80% of its filled states, over all its element's atoms, and its marks are the means around their 10% and 90% points. Its count includes its share of the bonds, so a formally empty shell has one too.", "What a shell has below the lowest energy that is counted, as in the 2s bands of N, O and F, is left out, so its count can be short.", "Energies are from the valence-band top, and states are counted down to −12 eV, or −17 for Hg 5d. A shell may have gaps between its marks, so its centre is a mean and needn't be a level. Weight in a distant band can pull a mark far out, and the centre too.", "The shares of the highest filled and the lowest empty state are means over any states that are degenerate with them. Those within 0.3 eV can differ, since a flatter band nearby can outweigh that state.", "These states are calculated without spin–orbit coupling, which would split Hg 5d.", "The remaining notes are on the crystal's structure and ground state.", "With spin–orbit coupling a gap in r²SCAN is usually too narrow, so it needn't be nearer the real one than the gap without."], "caution": "Some of these results are doubtful; see the notes after them.", "values": {"filled_shells": {"Hg 5d": {"electrons_per_atom": 9.9, "centre_eV": -4.11, "lower_mark_eV": -5.6, "upper_mark_eV": -1.6}, "O 2p": {"electrons_per_atom": 5.1, "centre_eV": -2.61, "lower_mark_eV": -6.0, "upper_mark_eV": -0.2}, "F 2p": {"electrons_per_atom": 5.7, "centre_eV": -2.64, "lower_mark_eV": -5.1, "upper_mark_eV": -1.0}}, "shares_within_0.3_eV_of_the_valence_band_top_percent": {"O 2p": 36, "F 2p": 32, "Hg 5d": 27, "the rest": 6}, "shares_within_0.3_eV_of_the_conduction_band_bottom_percent": {"F 2p": 6, "Hg 5d": 4, "O 2p": 3, "the rest": 86}, "shares_of_the_highest_filled_state_percent": {"O 2p": 42, "F 2p": 29, "Hg 5d": 25, "the rest": 4}, "shares_of_the_lowest_empty_state_percent": {"Hg 5d": 4, "F 2p": 2, "the rest": 94}}, "structure": {"cell": {"a": 7.768, "c": 6.041}, "sites": [["Hg", "2b", "1/3", "2/3", 0], ["Hg", "6c", 0.1823, 0.8177, 0.474], ["O", "2b", "1/3", "2/3", 0.349], ["F", "6c", 0.1269, 0.8731, 0.0764], ["F", "6c", 0.4613, 0.5387, 0.7495]], "relaxed_in": "r²SCAN", "starting_structure": "a measured one from the Crystallography Open Database"}, "ground_state": {"method": "r²SCAN", "program": "our DFT code", "energy_above_hull_meV_per_atom": 0, "magnetic_order": "none"}, "notes_on_the_results": {"notes": ["The rest of the states lies in shells that aren't named, such as most elements' outer s, or in no orbital, as between the atoms. At the conduction-band bottom it is so large that the named shells are a poor description. Most metals' empty p shells aren't projected on, so their neighbours' counts and shares take in part of that weight.", "The remaining notes are on the crystal's structure and ground state.", "At its size, the gap in r²SCAN is typically 20 to 40% too narrow, by our tests, and can be under half the real one."]}, "run_times": {"this_property": ["Our DFT code, r²SCAN single point with density of states (22 atoms, 5×5×5 k-mesh, 9×9×9 k-mesh for the density of states): 39 s on 16 vCPUs (AMD EPYC)."]}}